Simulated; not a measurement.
{"material": "amorphous Y₀.₈Zr₀.₂O₁.₁₆N₀.₂₉ on 4H-SiC", "family": "amorphous insulators on GaN and silicon carbide", "design": {"channel": "4H-SiC", "host": "Y", "guest": "Zr", "share": 0.2, "nitrogen": 0.2}, "what": "band alignment of amorphous Y₀.₈Zr₀.₂O₁.₁₆N₀.₂₉ on 4H-SiC(0001)", "method": "The line-up is the mean of 10 stacks in r²SCAN, and the insulator's edges are the median of 6 vibrating cells in dielectric-dependent PBE0. All were quenched with the learned potential PET-MAD. The channel's edges are HSE06's, with spin–orbit coupling. The code is our DFT code, but for the channel's lattice and spin–orbit shift and the permittivity, which are VASP's. The interfaces are abrupt, with no interlayer. A stack has a gap if r²SCAN gives it over 0.3 eV at its one k-point. The others are averaged in, and the barriers are unsound if they are the majority. The optical permittivity is from r²SCAN in VASP.", "check_against_measurements": {"summary": "Barriers for holes were compared with 18 photoemission values from three groups, mostly of simple oxides on GaN. A change of insulator within one group's values was 0.63 eV off, against 1.03 eV for predicting no change, but among the metal oxides alone it was hardly better than predicting no change. Barriers for electrons failed the same check (1.6 eV off, no better than no change), and oxynitrides, the interface's own dipole and the other properties are unchecked.", "properties": {"barrier for holes": {"bar": "missed, with an error in a change of 0.63 eV, where 0.5 was allowed and predicting no change gives 1.03", "least_change_taken_as_resolved": "0.65 eV"}}, "failed": {"barrier for electrons": "an error in a change of 1.63 eV, against a bar of 0.50 and 1.60 for predicting no change"}}, "known_limit": "Against 12 measured cases on GaN and SiC, ten of this method's conduction edges were within about 0.8 eV, as often high as low. MgO's was about 3 eV too low, and that of an oxide of Al and Ti 1.5 eV too high. So a change in the barrier for electrons between insulators was no better than predicting none.", "caveats": ["By our own rule, a cell is partly crystallised if its cations' strongest Bragg peak is over half a perfect crystal's. Glassy ones have 0.15 to 0.4 of it, and some lie between.", "The hybrid's gaps of these glasses can miss those of real films by about 2 eV either way. Silica's is 9.9 eV against a measured 8.9 (Afanas'ev and Stesmans, 2000), and MgO's barriers on GaN are 2.3 eV for holes and 0.1 for electrons, against a measured 1.2 and 2.8 (Supardan and colleagues, 2019)."], "percent_of_stacks_with_a_gap": 90.0, "channel_gap_ev": 3.137, "values": {"electron_barrier_ev": -0.261, "hole_barrier_ev": 1.116, "insulator_gap_ev": 3.992, "density_g_cm3": 4.958, "optical_permittivity": 4.423}, "standard_errors_of_sampling": {"electron_barrier_ev": 0.141, "hole_barrier_ev": 0.139, "insulator_gap_ev": 0.037, "density_g_cm3": 0.023, "optical_permittivity": 0.028}, "partly_crystallised_but_counted_with_the_rest": {"stacks": "1 of 10", "cells_of_the_glass": "2 of 6"}, "definitions": "The barrier for holes is the channel's valence edge less the insulator's, and that for electrons is the insulator's conduction edge less the channel's. By our own rule, the glass's valence edge passes over one filled level for every 20 anions, which in oxides usually puts it 0.2 to 0.7 eV under the highest, and with nitrogen can put it further. Its conduction edge passes over up to as many empty levels that are spread over fewer than ten atoms.", "run_times": ["r²SCAN and HSE06 on the channel's crystal in our DFT code (8 atoms): 8 s on 16 vCPUs (Intel Xeon).", "melt, quench and vibrations of the glass with PET-MAD, 6 runs (98 atoms): 1,208 to 3,097 s each on 4 vCPUs (AMD EPYC).", "r²SCAN relaxation of the glass in our DFT code, 6 runs (98 atoms): 235 to 694 s each on 16 vCPUs (Intel Xeon).", "levels of the glass in our DFT code, once with HSE06 and twice with dielectric-dependent PBE0, 6 runs (98 atoms): 285 to 454 s each on 16 vCPUs (AMD EPYC, Intel Xeon).", "melt and quench of the insulator on the channel with PET-MAD, 10 runs (277 atoms): 900 to 1,096 s each on 16 vCPUs (AMD EPYC, Intel Xeon).", "r²SCAN relaxation of the stack in our DFT code, 10 runs (373 atoms): 287 to 965 s each on 16 vCPUs (Intel Xeon)."]}